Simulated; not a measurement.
{"series": "infrared bands: dissociative adsorption, as the face changes (reaction: GeH₄(g) → GeH₃* + H*; crystal: Si; cover of the other sites: none)", "what_changes": "the face", "about": "These values are gathered from the members' own records, and the series may have further members that aren't given here. A pair of members is compared in the methods that have both. The methods disagree on it if two put it in opposite orders, each by more than any stated margin, and it's otherwise too close to tell if one is within that margin. Signs are counted likewise. A percentage is null where the mean size is within the margin. Agreement between methods doesn't show that they're right.", "quantities": [{"quantity": "the harmonic wavenumber of the mean A–H stretch of AH, after the step, in cm⁻¹", "methods_and_checks": ["Plane-wave PAW DFT on slabs in VASP 6.6.1, with each method's force constants at its own minimum, for the atoms around the named group alone. In the quantity's name, M stands for an added group's central atom, A for one of the face's own atoms other than C, N, O or a chalcogen, and Hal for a halogen. A mean is over r²SCAN+rVV10's modes of that motion, by our code's assignment, whatever their phase or intensity, so neither it nor a highest mode need be where a member's band peaks. The other methods' modes are matched to those. Anharmonicity, which these values lack, lowers a stretch of H by about 4%, or more if it's hydrogen-bonded. Against 31 measured bands of groups on semiconductors, r²SCAN+rVV10's wavenumbers (with anharmonicity for stretches of H, and otherwise harmonic) are a median 0.6% off, or 12 cm⁻¹, with 12 too high. 30 are within 6%, and the worst is 7% off. Of 23 differences of 20 cm⁻¹ or more between like bands, 23 have the right sign, and their median error is 30%. That passed our marks, which were a median of 2.5%, nine in ten within 6%, four signs in five, and differences to 50%."], "members": [{"member": "(001)-2×1, at the two atoms of one dimer (bare Si and bare Si)", "note": "Here it's the mean Si–H stretch of SiH on three Si.", "r²SCAN+rVV10": 2158.0, "rev-vdW-DF2": 2076.0, "PBEsol": 2088.0}, {"member": "(111)-2×2 with adatoms, at an adatom and the nearest rest atom (bare Si and bare Si)", "note": "Here it's the mean Si–H stretch of SiH on three Si.", "r²SCAN+rVV10": 2152.0, "rev-vdW-DF2": 2072.0, "PBEsol": 2088.0}], "agreement": {"margin": 10.0, "all methods": {"on_each_member's_sign": {"agree": 2, "disagree": 0}, "on_each_pair's_order": {"agree": 0, "disagree": 0, "too_close_to_tell": 1}}, "rev-vdW-DF2 against r²SCAN+rVV10": {"on_each_member's_sign": {"agree": 2, "disagree": 0}, "on_each_pair's_order": {"agree": 0, "disagree": 0, "too_close_to_tell": 1}, "mean_difference": -81.0, "mean_absolute_difference_as_percent_of_the_mean_size": 3.8, "mean_absolute_difference_in_changes_between_members_as_percent_of_their_mean_size": null}, "PBEsol against r²SCAN+rVV10": {"on_each_member's_sign": {"agree": 2, "disagree": 0}, "on_each_pair's_order": {"agree": 0, "disagree": 0, "too_close_to_tell": 1}, "mean_difference": -67.0, "mean_absolute_difference_as_percent_of_the_mean_size": 3.1, "mean_absolute_difference_in_changes_between_members_as_percent_of_their_mean_size": null}}}, {"quantity": "the harmonic wavenumber of the mean M–H stretch of MH₃, after the step, in cm⁻¹", "methods_and_checks": ["Plane-wave PAW DFT on slabs in VASP 6.6.1, with each method's force constants at its own minimum, for the atoms around the named group alone. In the quantity's name, M stands for an added group's central atom, A for one of the face's own atoms other than C, N, O or a chalcogen, and Hal for a halogen. A mean is over r²SCAN+rVV10's modes of that motion, by our code's assignment, whatever their phase or intensity, so neither it nor a highest mode need be where a member's band peaks. The other methods' modes are matched to those. Anharmonicity, which these values lack, lowers a stretch of H by about 4%, or more if it's hydrogen-bonded. Against 31 measured bands of groups on semiconductors, r²SCAN+rVV10's wavenumbers (with anharmonicity for stretches of H, and otherwise harmonic) are a median 0.6% off, or 12 cm⁻¹, with 12 too high. 30 are within 6%, and the worst is 7% off. Of 23 differences of 20 cm⁻¹ or more between like bands, 23 have the right sign, and their median error is 30%. That passed our marks, which were a median of 2.5%, nine in ten within 6%, four signs in five, and differences to 50%."], "members": [{"member": "(001)-2×1, at the two atoms of one dimer (bare Si and bare Si)", "note": "Here it's the mean Ge–H stretch of GeH₃ on Si.", "r²SCAN+rVV10": 2132.0, "rev-vdW-DF2": 2050.0, "PBEsol": 2079.0}, {"member": "(111)-2×2 with adatoms, at an adatom and the nearest rest atom (bare Si and bare Si)", "note": "Here it's the mean Ge–H stretch of GeH₃ on Si.", "r²SCAN+rVV10": 2135.0, "rev-vdW-DF2": 2054.0, "PBEsol": 2075.0}], "agreement": {"margin": 10.0, "all methods": {"on_each_member's_sign": {"agree": 2, "disagree": 0}, "on_each_pair's_order": {"agree": 0, "disagree": 0, "too_close_to_tell": 1}}, "rev-vdW-DF2 against r²SCAN+rVV10": {"on_each_member's_sign": {"agree": 2, "disagree": 0}, "on_each_pair's_order": {"agree": 0, "disagree": 0, "too_close_to_tell": 1}, "mean_difference": -81.5, "mean_absolute_difference_as_percent_of_the_mean_size": 3.8, "mean_absolute_difference_in_changes_between_members_as_percent_of_their_mean_size": null}, "PBEsol against r²SCAN+rVV10": {"on_each_member's_sign": {"agree": 2, "disagree": 0}, "on_each_pair's_order": {"agree": 0, "disagree": 0, "too_close_to_tell": 1}, "mean_difference": -56.5, "mean_absolute_difference_as_percent_of_the_mean_size": 2.6, "mean_absolute_difference_in_changes_between_members_as_percent_of_their_mean_size": null}}}, {"quantity": "the harmonic wavenumber of the mean umbrella of MH₃, after the step, in cm⁻¹", "methods_and_checks": ["Plane-wave PAW DFT on slabs in VASP 6.6.1, with each method's force constants at its own minimum, for the atoms around the named group alone. In the quantity's name, M stands for an added group's central atom, A for one of the face's own atoms other than C, N, O or a chalcogen, and Hal for a halogen. A mean is over r²SCAN+rVV10's modes of that motion, by our code's assignment, whatever their phase or intensity, so neither it nor a highest mode need be where a member's band peaks. The other methods' modes are matched to those. Anharmonicity, which these values lack, lowers a stretch of H by about 4%, or more if it's hydrogen-bonded. Against 31 measured bands of groups on semiconductors, r²SCAN+rVV10's wavenumbers (with anharmonicity for stretches of H, and otherwise harmonic) are a median 0.6% off, or 12 cm⁻¹, with 12 too high. 30 are within 6%, and the worst is 7% off. Of 23 differences of 20 cm⁻¹ or more between like bands, 23 have the right sign, and their median error is 30%. That passed our marks, which were a median of 2.5%, nine in ten within 6%, four signs in five, and differences to 50%."], "members": [{"member": "(001)-2×1, at the two atoms of one dimer (bare Si and bare Si)", "note": "Here it's the mean umbrella of GeH₃ on Si.", "r²SCAN+rVV10": 770.0, "rev-vdW-DF2": 746.0, "PBEsol": 735.0}, {"member": "(111)-2×2 with adatoms, at an adatom and the nearest rest atom (bare Si and bare Si)", "note": "Here it's the mean umbrella of GeH₃ on Si.", "r²SCAN+rVV10": 766.0, "rev-vdW-DF2": 741.0, "PBEsol": 731.0}], "agreement": {"margin": 10.0, "all methods": {"on_each_member's_sign": {"agree": 2, "disagree": 0}, "on_each_pair's_order": {"agree": 0, "disagree": 0, "too_close_to_tell": 1}}, "rev-vdW-DF2 against r²SCAN+rVV10": {"on_each_member's_sign": {"agree": 2, "disagree": 0}, "on_each_pair's_order": {"agree": 0, "disagree": 0, "too_close_to_tell": 1}, "mean_difference": -24.5, "mean_absolute_difference_as_percent_of_the_mean_size": 3.2, "mean_absolute_difference_in_changes_between_members_as_percent_of_their_mean_size": null}, "PBEsol against r²SCAN+rVV10": {"on_each_member's_sign": {"agree": 2, "disagree": 0}, "on_each_pair's_order": {"agree": 0, "disagree": 0, "too_close_to_tell": 1}, "mean_difference": -35.0, "mean_absolute_difference_as_percent_of_the_mean_size": 4.6, "mean_absolute_difference_in_changes_between_members_as_percent_of_their_mean_size": null}}}, {"quantity": "the harmonic wavenumber of the highest heavy-atom stretch of MH₃, after the step, in cm⁻¹", "methods_and_checks": ["Plane-wave PAW DFT on slabs in VASP 6.6.1, with each method's force constants at its own minimum, for the atoms around the named group alone. In the quantity's name, M stands for an added group's central atom, A for one of the face's own atoms other than C, N, O or a chalcogen, and Hal for a halogen. A mean is over r²SCAN+rVV10's modes of that motion, by our code's assignment, whatever their phase or intensity, so neither it nor a highest mode need be where a member's band peaks. The other methods' modes are matched to those. Anharmonicity, which these values lack, lowers a stretch of H by about 4%, or more if it's hydrogen-bonded. Against 31 measured bands of groups on semiconductors, r²SCAN+rVV10's wavenumbers (with anharmonicity for stretches of H, and otherwise harmonic) are a median 0.6% off, or 12 cm⁻¹, with 12 too high. 30 are within 6%, and the worst is 7% off. Of 23 differences of 20 cm⁻¹ or more between like bands, 23 have the right sign, and their median error is 30%. That passed our marks, which were a median of 2.5%, nine in ten within 6%, four signs in five, and differences to 50%."], "members": [{"member": "(001)-2×1, at the two atoms of one dimer (bare Si and bare Si)", "note": "Here it's the highest heavy-atom stretch of GeH₃ on Si.", "r²SCAN+rVV10": 418.0, "rev-vdW-DF2": 404.0, "PBEsol": 408.0}, {"member": "(111)-2×2 with adatoms, at an adatom and the nearest rest atom (bare Si and bare Si)", "note": "Here it's the highest heavy-atom stretch of GeH₃ on Si.", "r²SCAN+rVV10": 438.0, "rev-vdW-DF2": 423.0, "PBEsol": 429.0}], "agreement": {"margin": 10.0, "all methods": {"on_each_member's_sign": {"agree": 2, "disagree": 0}, "on_each_pair's_order": {"agree": 1, "disagree": 0}}, "rev-vdW-DF2 against r²SCAN+rVV10": {"on_each_member's_sign": {"agree": 2, "disagree": 0}, "on_each_pair's_order": {"agree": 1, "disagree": 0}, "mean_difference": -14.5, "mean_absolute_difference_as_percent_of_the_mean_size": 3.4, "mean_absolute_difference_in_changes_between_members_as_percent_of_their_mean_size": 5.0}, "PBEsol against r²SCAN+rVV10": {"on_each_member's_sign": {"agree": 2, "disagree": 0}, "on_each_pair's_order": {"agree": 1, "disagree": 0}, "mean_difference": -9.5, "mean_absolute_difference_as_percent_of_the_mean_size": 2.2, "mean_absolute_difference_in_changes_between_members_as_percent_of_their_mean_size": 5.0}}}]}